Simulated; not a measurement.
{"formula": "K3La2AcTe6", "space_group": "C2/m", "property": "electric field gradients and quadrupole couplings", "method": {"name": "r²SCAN+rVV10", "program": "dft", "known_error": "In our tests on 74 crystals, 83 quadrupole couplings of various elements lay typically 10% from the measured ones, and within 25% four times in five, though small ones can be far off."}, "notes": ["The gradients are for atoms at rest. Vzz is the tensor's principal value of largest size. A coupling is the size of eQVzz/h, for the isotope's tabulated quadrupole moment Q (Stone, IAEA, INDC(NDS)-0833, 2021). A site's number counts its element's sites in the structure's order.", "Spin–orbit coupling is left out, which can move the gradients at and beside Te. In our tests it moved some heavy elements' by next to nothing, and Bi's in Bi₂Se₃ by over half.", "We haven't compared a gradient at Ac with measurement, so the known error doesn't cover it.", "The remaining notes are on the crystal's structure and ground state.", "The gap in r²SCAN+rVV10 is typically 20 to 30% too narrow, by our tests.", "With spin–orbit coupling a gap in r²SCAN+rVV10 is usually too narrow, so it needn't be nearer the real one than the gap without."], "structure": {"cell": {"a": 8.194, "b": 14.192, "c": 8.533, "beta": 108.68}, "sites": [["K", "2a", 0, 0, 0], ["K", "4g", 0, 0.3351, 0], ["La", "4h", 0, 0.1669, 0.5], ["Ac", "2d", 0, 0.5, 0.5], ["Te", "4i", 0.2337, 0, 0.7227], ["Te", "8j", 0.2447, 0.3298, 0.7231]], "relaxed_in": "r²SCAN+rVV10", "starting_structure": "a calculated one from the Alexandria database"}, "values": {"sites": {"K1": {"Vzz_1e21_V_per_m2": -0.6, "asymmetry": 0.08, "isotope": "39K", "quadrupole_coupling_size_MHz": 0.881, "highest_NQR_line_MHz": 0.441}, "K2": {"Vzz_1e21_V_per_m2": -0.54, "asymmetry": 0.18, "isotope": "39K", "quadrupole_coupling_size_MHz": 0.782, "highest_NQR_line_MHz": 0.393}, "La": {"Vzz_1e21_V_per_m2": 1.43, "asymmetry": 0.01, "Vzz_axis": "at 56° to its shortest bond (to Te)", "isotope": "139La", "quadrupole_coupling_size_MHz": 7.1, "highest_NQR_line_MHz": 1.52}, "Ac": {"Vzz_1e21_V_per_m2": 5.48, "asymmetry": 0.01}, "Te1": {"Vzz_1e21_V_per_m2": -1.09, "asymmetry": 0.48}, "Te2": {"Vzz_1e21_V_per_m2": -1.01, "asymmetry": 0.4}}}, "ground_state": {"method": "r²SCAN+rVV10", "program": "dft", "energy_above_hull_meV_per_atom": 2, "magnetic_order": "none"}, "run_times": {"this_property": ["r²SCAN+rVV10 single point with electric field gradients (12 atoms, 100 k-points): 12 s on 16 vCPUs (AMD EPYC)."]}}